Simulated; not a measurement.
{"material": "amorphous Al₄₆Hf₁₉La₁₈Zr₁₇ oxide", "family": "amorphous high-κ oxides", "design": {"base": "Al", "second": "Hf", "second_percent": 19, "third": "Zr", "third_percent": 17, "fourth": "La", "fourth_percent": 18, "nitrogen": 0}, "nominal_atomic_percent": {"Al": 17.16, "Hf": 7.09, "La": 6.72, "O": 62.69, "Zr": 6.34}, "method": "One cell of this glass, which learned potentials quenched from the melt and DFT then relaxed. One cell's values scatter about the glass's. Springs kept the hot anions from pairing. So fast a quench leaves more disorder than a real glass has, and the composition may really crystallise or unmix. VASP then calculated the cells in r²SCAN+rVV10 at one k-point, without spin. A cell counts as relaxed if no force is over 0.15 eV/Å. A learned potential proposes how the ions follow a strain or a field, and directions in which it slides are pinned. That can leave one cell's modulus a fifth too high. The moduli are Voigt's averages, an upper bound. Neighbours are counted within 1.32 times the cation's usual distance to its three nearest anions, and their means are over the cations. The mean bond length averages each kind of bond's median. The formation energy is from the elements' crystals and molecules, whose runs had their own cutoff and k-meshes, with no correction. The electrons' responses are plain r²SCAN's. The spectrum is of independent electrons on a finer mesh, with the empty bands raised by HSE06's shift. Tauc's line is fitted where α is 30,000 to 200,000 per cm, and no gap is given where it ends well below the cells' lowest transitions. The index is at 633 nm, from ε∞ in a finite field, with that spectrum's dispersion.", "check_against_measurements": {"summary": "Against measurements on dense films and bulk glasses of oxides and oxynitrides, this method's mean error, and its root-mean-square error in a change, were: density 1% low and 5% (45 cases); Young's modulus 18% low and 21% (29 cases); index 1% high and 3% (34 cases); dielectric constant κ 3% low and 37% (76 cases); Tauc gap 13% low and 23% (31 cases, and 1 with no value). Over amorphous materials of all sorts, they were 1% high and 2% for 50 bond lengths, and 1% high and 13% for 53 coordination numbers. No formation energy or thermal conductivity was compared.", "properties": {"density": {"bar": "met", "least_change_taken_as_resolved": "12%"}, "Young's modulus": {"bar": "missed, with an error in a change of 21% (23% among films), against a bar of 11% and 64% for predicting no change", "least_change_taken_as_resolved": "26%"}, "refractive index": {"bar": "missed, with an error in a change of 4.1% among films, against a bar of 3.5% and 19% for predicting no change", "least_change_taken_as_resolved": "7%"}, "dielectric constant κ": {"bar": "missed, with an error in a change of 37% (45% among films), against a bar of 15% and 90% for predicting no change", "least_change_taken_as_resolved": "57%"}, "Tauc gap": {"bar": "missed, with an error in a change of 23%, against a bar of 9% and 39% for predicting no change", "least_change_taken_as_resolved": "26%"}, "mean bond length": {"bar": "missed, with an error in a change of 2.7% among films, against a bar of 2% and 22% for predicting no change", "least_change_taken_as_resolved": "4%"}, "mean coordination number": {"bar": "missed, with an error in a change of 13% (15% among films), against a bar of 10% and 69% for predicting no change", "least_change_taken_as_resolved": "17%"}}}, "atoms_in_the_cell": {"Al": 17, "Hf": 7, "La": 7, "O": 62, "Zr": 6}, "density_g_per_cm3": 5.559, "youngs_modulus_gpa": 117.013, "mean_coordination": 5.568, "mean_bond_length_angstrom": 2.103, "formation_energy_ev_per_atom": -3.511, "static_dielectric_constant": 18.147, "refractive_index": 1.929, "tauc_gap_ev": 5.669, "bulk_modulus_gpa": 99.247, "shear_modulus_gpa": 44.884, "electronic_dielectric_constant": 3.629, "hse06_gap_between_levels_at_gamma_ev": 5.374, "failures": [], "structure_from_the_learned_potential": {"cubic_cell_side_angstrom": 10.811, "positions_angstrom": {"Al": [[7.334, 6.619, 4.609], [1.735, 0.894, 3.517], [6.877, 5.666, 9.944], [9.735, 0.569, 1.497], [2.861, 9.696, 1.562], [5.246, 8.291, 5.821], [0.387, 8.952, 3.402], [3.555, 5.443, 6.362], [6.153, 5.834, 7.185], [3.286, 8.095, 3.775], [5.602, 4.049, 4.711], [0.235, 7.83, 9.288], [4.037, 2.836, 7.949], [9.977, 6.235, 3.612], [9.874, 5.185, 9.928], [2.931, 8.828, 9.929], [1.057, 6.835, 1.216]], "Hf": [[4.881, 1.741, 2.957], [3.213, 4.584, 2.782], [6.046, 10.375, 1.181], [9.387, 5.585, 7.081], [5.051, 7.181, 1.496], [0.91, 7.693, 6.127], [10.426, 10.759, 6.33]], "La": [[0.968, 3.269, 5.904], [7.528, 2.178, 6.472], [2.685, 5.046, 9.928], [3.31, 10.787, 6.605], [7.525, 3.856, 1.903], [7.942, 9.778, 4.038], [8.697, 7.997, 1.028]], "O": [[6.198, 0.168, 3.084], [10.776, 7.383, 2.45], [2.209, 8.078, 0.952], [2.322, 10.339, 10.723], [7.653, 6.433, 6.396], [1.824, 9.978, 3.0], [6.552, 3.973, 10.116], [4.824, 6.675, 6.381], [5.132, 3.815, 2.879], [8.174, 1.799, 9.075], [5.508, 1.883, 7.833], [4.116, 5.551, 0.741], [6.915, 5.07, 4.02], [10.454, 7.259, 7.738], [10.354, 9.059, 5.014], [3.881, 2.492, 9.737], [8.135, 10.573, 0.94], [3.753, 8.911, 5.244], [1.002, 1.394, 1.951], [3.357, 1.211, 4.103], [10.17, 0.837, 10.562], [9.716, 4.786, 2.707], [1.619, 7.762, 4.206], [8.445, 5.713, 9.074], [9.341, 2.162, 2.185], [0.832, 1.054, 5.013], [10.782, 1.629, 7.591], [3.925, 6.519, 3.172], [9.308, 3.77, 6.355], [4.612, 8.415, 10.697], [1.169, 2.95, 10.533], [6.223, 10.717, 9.856], [4.162, 8.859, 2.446], [6.093, 4.247, 6.494], [4.036, 0.356, 1.435], [9.971, 9.924, 2.511], [5.91, 6.56, 8.78], [3.79, 4.578, 7.902], [6.341, 8.034, 4.544], [10.358, 6.151, 5.333], [1.426, 3.694, 3.56], [8.557, 7.252, 3.557], [9.07, 10.216, 7.689], [3.796, 4.44, 4.933], [7.582, 8.582, 9.776], [3.805, 9.507, 8.535], [10.715, 4.482, 8.552], [9.549, 3.866, 0.163], [6.631, 8.563, 1.81], [1.966, 7.534, 9.226], [10.147, 9.048, 10.111], [6.165, 1.826, 1.052], [6.915, 6.189, 0.814], [2.731, 2.183, 7.035], [3.248, 2.824, 1.696], [1.967, 6.045, 6.478], [10.738, 6.544, 10.616], [1.584, 5.19, 1.443], [8.801, 0.627, 5.301], [1.276, 9.555, 6.903], [5.975, 9.336, 6.985], [6.037, 2.313, 4.636]], "Zr": [[0.193, 3.387, 1.861], [5.763, 8.843, 8.9], [6.188, 2.062, 9.814], [8.635, 10.374, 9.572], [2.602, 1.578, 0.291], [10.228, 2.404, 9.332]]}}, "structure_relaxed_by_dft": {"cubic_cell_side_angstrom": 10.802, "positions_angstrom": {"Al": [[7.316, 6.613, 4.6], [1.721, 0.896, 3.516], [6.875, 5.667, 9.955], [9.745, 0.573, 1.49], [2.863, 9.687, 1.573], [5.226, 8.271, 5.819], [0.382, 8.941, 3.393], [3.551, 5.431, 6.356], [6.152, 5.82, 7.195], [3.284, 8.055, 3.781], [5.609, 4.028, 4.711], [0.257, 7.836, 9.272], [4.016, 2.822, 7.946], [9.97, 6.24, 3.609], [9.871, 5.203, 9.907], [2.939, 8.801, 9.947], [1.065, 6.829, 1.21]], "Hf": [[4.881, 1.717, 2.957], [3.217, 4.562, 2.799], [6.039, 10.355, 1.147], [9.368, 5.609, 7.071], [5.082, 7.179, 1.538], [0.915, 7.693, 6.115], [10.41, 10.752, 6.318]], "La": [[0.939, 3.28, 5.903], [7.544, 2.167, 6.477], [2.718, 5.026, 9.933], [3.323, 10.773, 6.618], [7.522, 3.841, 1.911], [7.917, 9.757, 4.023], [8.716, 8.015, 1.02]], "O": [[6.187, 0.144, 3.065], [10.766, 7.376, 2.44], [2.219, 8.073, 0.937], [2.329, 10.331, 10.713], [7.631, 6.451, 6.391], [1.804, 9.976, 2.99], [6.539, 3.974, 10.107], [4.819, 6.659, 6.395], [5.131, 3.792, 2.885], [8.161, 1.814, 9.078], [5.479, 1.863, 7.82], [4.152, 5.567, 0.736], [6.906, 5.063, 4.009], [10.458, 7.259, 7.729], [10.356, 9.053, 5.008], [3.873, 2.492, 9.732], [8.136, 10.574, 0.926], [3.714, 8.872, 5.263], [0.986, 1.395, 1.947], [3.35, 1.188, 4.098], [10.178, 0.852, 10.546], [9.708, 4.787, 2.714], [1.611, 7.741, 4.183], [8.429, 5.72, 9.06], [9.328, 2.167, 2.171], [0.804, 1.062, 4.998], [10.723, 1.638, 7.565], [3.937, 6.491, 3.186], [9.29, 3.79, 6.343], [4.64, 8.445, 10.726], [1.175, 2.969, 10.518], [6.222, 10.712, 9.825], [4.151, 8.837, 2.463], [6.108, 4.24, 6.487], [4.034, 0.345, 1.433], [9.954, 9.907, 2.5], [5.899, 6.558, 8.79], [3.788, 4.562, 7.887], [6.289, 8.003, 4.513], [10.349, 6.162, 5.331], [1.426, 3.69, 3.558], [8.552, 7.259, 3.57], [9.024, 10.205, 7.659], [3.808, 4.423, 4.935], [7.578, 8.585, 9.773], [3.807, 9.475, 8.542], [10.7, 4.489, 8.53], [9.545, 3.888, 0.158], [6.647, 8.567, 1.818], [1.983, 7.509, 9.216], [10.155, 9.062, 10.081], [6.149, 1.81, 1.051], [6.947, 6.183, 0.834], [2.697, 2.168, 7.051], [3.246, 2.808, 1.703], [1.958, 6.021, 6.44], [10.732, 6.557, 10.603], [1.598, 5.189, 1.448], [8.779, 0.624, 5.285], [1.267, 9.56, 6.913], [5.95, 9.343, 6.961], [6.049, 2.293, 4.63]], "Zr": [[0.188, 3.4, 1.857], [5.762, 8.826, 8.886], [6.163, 2.062, 9.806], [8.636, 10.381, 9.551], [2.586, 1.568, 0.294], [10.213, 2.428, 9.32]]}}, "run_times": ["melt and quench on the learned potential PET-MAD-S 1.6 (with VASP's single points, to correct its pressure), 6 runs (99 to 102 atoms): 6,356 to 7,311 s each on 4 vCPUs (AMD EPYC).", "r²SCAN+rVV10 relaxation in VASP, 6 runs (99 to 102 atoms): 374 to 1,374 s each on 16 vCPUs (AMD EPYC, Intel Xeon).", "r²SCAN response to a field in VASP, 4 runs (99 to 102 atoms): 1,603 to 2,340 s each on 16 vCPUs (AMD EPYC, Intel Xeon).", "r²SCAN+rVV10 force constants in VASP, 4 runs (99 to 102 atoms): 609 to 1,028 s each on 16 vCPUs (AMD EPYC, Intel Xeon).", "r²SCAN+rVV10 elastic constants in VASP, 6 runs (99 to 102 atoms): 1,044 to 1,789 s each on 16 vCPUs (AMD EPYC, Intel Xeon).", "HSE06 levels in VASP, 4 runs (99 to 102 atoms): 236 to 332 s each on 16 vCPUs (AMD EPYC).", "r²SCAN optical spectrum in VASP, 4 runs (99 to 102 atoms): 750 to 1,381 s each on 16 vCPUs (AMD EPYC, Intel Xeon)."]}